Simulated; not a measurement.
{"formula": "YIr3Ge2", "space_group": "P6/mmm", "property": "Mössbauer parameters", "of": {"nucleus": "193Ir"}, "method": {"name": "r²SCAN", "program": "dft", "known_error": "These runs use's own PAW data, which differ from the ground state's."}, "notes": ["Spin–orbit coupling is left out, which can move the gradients at and beside Ir. In our tests it moved some heavy elements' by next to nothing, and Bi's in Bi₂Se₃ by over half."], "values": {"sites": {"Ir": {"isomer_shift_mm_per_s": -0.63, "quadrupole_splitting_mm_per_s": 1.93, "Vzz_1e21_V_per_m2": 11.7, "asymmetry": 0.65, "Vzz_axis": "along c"}}}, "structure": {"cell": {"a": 5.578, "c": 3.795}, "sites": [["Y", "1a", 0, 0, 0], ["Ir", "3g", 0.5, 0, 0.5], ["Ge", "2c", "1/3", "2/3", 0]], "relaxed_in": "r²SCAN", "starting_structure": "a calculated one from the Alexandria database"}, "ground_state": {"method": "r²SCAN", "program": "dft", "energy_above_hull_meV_per_atom": 68, "magnetic_order": "none"}, "notes_on_the_results": {"notes": ["The parameters are for atoms at rest. Velocities are for the γ ray of 73 keV. The splitting has the sign of eQVzz, for the ground level's tabulated quadrupole moment Q of +751 mb (Stone, IAEA, INDC(NDS)-0833, 2021).", "By Löwdin's projections in the DFT code, Ir's d orbitals hold 8.12 electrons, and dxy + dx²−y² − (dxz + dyz)/2 − dz² is −0.05, with z along the axis of Vzz. These counts move charge from anions to cations, so they compare only between sites with like neighbours, and to about 0.03 electron. A positive imbalance makes Vzz more positive, but uneven p orbitals, which aren't counted, often outweigh it.", "The isomer shift is against Ir metal, from the density at the nucleus by a straight line that is fitted to the measured shifts of 7 sites. So few sites make the known error itself unsure, and five of them are complex ions, which we calculated in salts of our own choice."]}, "run_times": {"this_property": ["r²SCAN single point with electric field gradients (6 atoms, 4,950 k-points): 31 s on 4 vCPUs (Intel Xeon).", "r²SCAN single point with electric field gradients on a coarser k-mesh as a check (6 atoms, 2,448 k-points): 58 s on 4 vCPUs (Intel Xeon).", "r²SCAN single point (6 atoms, 1,053 k-points): 23 s on 4 vCPUs (Intel Xeon).", "Together these used 7.5 vCPU-minutes."]}}